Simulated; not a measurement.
{"formula": "Fr4RhO5", "space_group": "I4", "property": "band gap", "method": {"name": "HSE06, without phonons or spin–orbit coupling", "program": "dft", "known_error": "In our one test on a magnet of a 4d or 5d metal HSE06's gap was about 2 eV wider than the measured one, and in 44 magnetic insulators of 3d metals it missed by 0.7 eV on average."}, "notes": ["Whether the gap is direct is judged in the zone of the magnetic cell, which is twice as large as the crystal's primitive cell and folds its bands.", "Spin–orbit coupling, which is left out, may change this gap.", "The remaining notes are on the crystal's structure and ground state.", "Nearly all the compounds of Fr from which the hull is built are copies of like elements' compounds, so a missing competing phase is likelier than usual.", "The magnetic orders were compared without spin–orbit coupling, which is strong on Rh, and can change which is lowest.", "r²SCAN can choose the wrong magnetic order, or give one to a crystal that really has none."], "values": {"band_gap_eV": 2.09, "gap_type": "indirect, but nearly direct", "least_direct_gap_eV": 2.11, "band_gap_with_spin_orbit_eV": null}, "structure": {"cell": {"a": 9.033, "c": 6.003}, "sites": [["Fr", "8c", 0.1073, 0.2989, 0], ["Rh", "2a", 0, 0, 0.4512], ["O", "2a", 0, 0, 0.1456], ["O", "8c", 0.068, 0.198, 0.5014]], "relaxed_in": "r²SCAN", "starting_structure": "a guess, made by putting other elements into another crystal's structure, with its cell estimated from like compounds, by learned potentials and a fit to DFT's volumes"}, "ground_state": {"method": "r²SCAN", "program": "dft", "energy_above_hull_meV_per_atom": 14, "band_gap_eV": 1.14, "band_gap_with_spin_orbit_eV": 1.09, "magnetic_order": "antiferromagnetic"}, "notes_on_the_results": {"notes": ["HSE06 with spin–orbit coupling isn't set up here for magnets. The change that the coupling makes in r²SCAN would leave a gap of 2.04 eV, but what it does to this partly filled shell there needn't hold in HSE06."]}, "run_times": {"this_property": ["HSE06 single point with band energies (20 atoms, 8 k-points, bands at 5 k-points, spin-polarised): 78 s on 32 vCPUs (Intel Xeon)."]}}